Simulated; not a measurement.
{"conductor": "Al (fcc)", "space_group": "Fm-3m (225)", "shape": "a free-standing (100) film", "atoms_in_the_bare_cut's_repeat": "Al6", "nominal_thickness_nm_at_r²SCAN's_lattice": 1.2, "series": ["The (100) films of Al (fcc)", "Conductors' bare films of about 1.15 nm in thickness"], "about": "The ballistic conductance counts the channels that are open along the current, with the atoms at rest. It's the most that this perfect periodic structure could pass, with ideal contacts, and isn't a resistivity: a real line conducts far less once it's longer than a mean free path, and roughness can scatter its surface's states most.", "method": "Plane-wave PAW DFT in VASP, in r²SCAN, PBEsol and RPBE, at 450 eV, with the datasets Al, about 15 Å of vacuum and no dipole correction. The structure is r²SCAN's, and in PBEsol and RPBE it's scaled evenly to that method's own bulk volume, without being relaxed again. The self-consistent run, which gives the work function, has a Gaussian smearing of 0.06 eV, and k-points that span 96 Å or more. In its fixed potential we took the bands and their slopes at 1000 k-points in r²SCAN, on a mesh that is 3 times as fine near the Fermi level. Our own script then continued each level linearly across its cell of that mesh, found the chemical potential at 300 K, and averaged the number of open channels over the electrons' energies. The bulk's values are calculated likewise, along the same direction. The nominal thickness is that of a layer that holds the conductor's atoms at the bulk's mean volume for an atom. The excess energy is at 0 K, over as much of the bulk crystal as its atoms make. 1 fΩ m² is 10⁻¹⁵ Ω m², and one quantum is 77.5 µS.", "structure_found_by": "It's a flat cut through the crystal. It keeps r²SCAN's bulk lattice along its plane, in the shortest repeat. PBEsol relaxed all its atoms, both as cut and from a shaken start with no symmetry. The shaken one ended no lower, to within 4 meV, so r²SCAN then relaxed the other. Longer repeats and other packings weren't searched, so it needn't be the lowest form, and a real film might reconstruct or break up. r²SCAN's relaxation has 0.1 eV of smearing, and k-points that span 40 Å or more. With those it also tried a start with parallel moments and one with mixed signs. No moment of 0.1 μB stayed that lowers the cell by 3 meV, so the final runs start with no spin.", "tests": "Our sums gave free electrons' exact conductance within 1% in one, two and three dimensions, but they can miscount at a node or a small gap, usually upwards, unless the mesh there is very fine. Several metals' bulk conductances are within about 1% of those that a second code, our DFT code, gave by another method, and CoSi's and CuAl2's within 3%. A finer mesh moved most tested bulks' by at most about 1%. In seven films, of Cu, Ru, Mo, NiAl, MoP, CoSi and NbAs, a cutoff of 600 eV, 5 Å more vacuum, denser k-points or a finer mesh for the bands moved r²SCAN's conductance by at most 1.1%, its excess energy by 0.4% and its work function by 0.03 eV (0.7%). ", "lab_check": "The conductance hasn't been checked against measurements. The work functions missed our check, on 24 clean faces of ten elements, in films of 1.5 nm or more, against Derry, Kern and Worth's recommended values (as arXiv:1902.07811 quotes them). On average r²SCAN's were 0.28 eV (5.9%) off, PBEsol's 0.20 eV (4.2%) and RPBE's 0.41 eV (8.7%), mostly too low, where our mark was 5%. Their changes between faces were 38 to 43% off, against a mark of 35%, though about 89% had the right sign.", "results": {"r²SCAN": {"ballistic_conductance_along": {"[011]": {"in_quanta_of_2e2_over_h_per_nm_of_width": 20.4, "per_area_of_the_cross_section_per_fOhm_m2": 1.32, "the_bulk's_per_fOhm_m2": 1.37, "over_the_bulk's": 0.964, "quanta_with_the_chemical_potential_shifted_by_eV": {"-0.2": 18.8, "-0.1": 19.5, "+0.1": 21.2, "+0.2": 21.6}, "conductivity_over_the_bulk's_if_all_states_had_one_lifetime": 0.903}, "[001]": {"in_quanta_of_2e2_over_h_per_nm_of_width": 21.4, "per_area_of_the_cross_section_per_fOhm_m2": 1.38, "the_bulk's_per_fOhm_m2": 1.48, "over_the_bulk's": 0.938, "quanta_with_the_chemical_potential_shifted_by_eV": {"-0.2": 19.4, "-0.1": 20.2, "+0.1": 22.3, "+0.2": 22.8}, "conductivity_over_the_bulk's_if_all_states_had_one_lifetime": 0.903}}, "density_of_states_at_the_chemical_potential_per_eV_and_atom_of_the_conductor": 0.362, "the_bulk's_density_of_states": 0.375, "work_function_eV": 4.32, "excess_energy_eV_per_atom": 0.178, "excess_energy_per_nominal_surface_J_m2": 1.07}, "PBEsol": {"lengths_scaled_by": 1.0072, "ballistic_conductance_along": {"[011]": {"in_quanta_of_2e2_over_h_per_nm_of_width": 21.5, "per_area_of_the_cross_section_per_fOhm_m2": 1.38, "the_bulk's_per_fOhm_m2": 1.46, "over_the_bulk's": 0.947, "quanta_with_the_chemical_potential_shifted_by_eV": {"-0.2": 19.7, "-0.1": 20.4, "+0.1": 22.3, "+0.2": 22.9}, "conductivity_over_the_bulk's_if_all_states_had_one_lifetime": 0.874}, "[001]": {"in_quanta_of_2e2_over_h_per_nm_of_width": 22.2, "per_area_of_the_cross_section_per_fOhm_m2": 1.43, "the_bulk's_per_fOhm_m2": 1.55, "over_the_bulk's": 0.921, "quanta_with_the_chemical_potential_shifted_by_eV": {"-0.2": 20.0, "-0.1": 20.8, "+0.1": 23.2, "+0.2": 23.9}, "conductivity_over_the_bulk's_if_all_states_had_one_lifetime": 0.874}}, "density_of_states_at_the_chemical_potential_per_eV_and_atom_of_the_conductor": 0.408, "the_bulk's_density_of_states": 0.405, "work_function_eV": 4.29, "excess_energy_eV_per_atom": 0.181, "excess_energy_per_nominal_surface_J_m2": 1.08}, "RPBE": {"lengths_scaled_by": 1.0187, "ballistic_conductance_along": {"[011]": {"in_quanta_of_2e2_over_h_per_nm_of_width": 21.2, "per_area_of_the_cross_section_per_fOhm_m2": 1.35, "the_bulk's_per_fOhm_m2": 1.44, "over_the_bulk's": 0.936, "quanta_with_the_chemical_potential_shifted_by_eV": {"-0.2": 19.5, "-0.1": 20.0, "+0.1": 22.2, "+0.2": 22.7}, "conductivity_over_the_bulk's_if_all_states_had_one_lifetime": 0.856}, "[001]": {"in_quanta_of_2e2_over_h_per_nm_of_width": 21.9, "per_area_of_the_cross_section_per_fOhm_m2": 1.39, "the_bulk's_per_fOhm_m2": 1.53, "over_the_bulk's": 0.909, "quanta_with_the_chemical_potential_shifted_by_eV": {"-0.2": 19.8, "-0.1": 20.4, "+0.1": 22.9, "+0.2": 23.5}, "conductivity_over_the_bulk's_if_all_states_had_one_lifetime": 0.856}}, "density_of_states_at_the_chemical_potential_per_eV_and_atom_of_the_conductor": 0.421, "the_bulk's_density_of_states": 0.411, "work_function_eV": 4.18, "excess_energy_eV_per_atom": 0.146, "excess_energy_per_nominal_surface_J_m2": 0.85}}, "agreement_on_the_conductance_per_area": {"[011]": {"range_across_methods_as_percent_of_their_mean": 4, "it_is": "below the bulk's in every method"}, "[001]": {"range_across_methods_as_percent_of_their_mean": 3, "it_is": "below the bulk's in every method"}}, "inside_the_film": {"about": "In r²SCAN. The shares of the conductance along [011] weigh each state by its projections on the atoms' spheres, which favour d orbitals.", "layers": 6, "spacings_of_the_top_layers_in_the_bulk_and_here_A": [[1.994, 2.012], [1.994, 1.992], [1.994, 1.98]], "percent_of_the_conductance_by_layer_from_the_top": [["Al", 18.5], ["Al", 14.8], ["Al", 16.7], ["Al", 16.7], ["Al", 14.8], ["Al", 18.5]]}, "structure_in_r²SCAN": {"repeat_A": [[2.8202, 0.0, 0.0], [0.0, 2.8202, 0.0]], "currents'_directions": {"[011]": [1.0, 0.0, 0.0], "[001]": [0.707, 0.707, 0.0]}, "atoms_A": [["Al", 1.41, 1.41, 7.507], ["Al", 0.0, 0.0, 9.518], ["Al", 1.41, 1.41, 11.51], ["Al", 0.0, 0.0, 13.49], ["Al", 1.41, 1.41, 15.482], ["Al", 0.0, 0.0, 17.493]]}, "run_times": ["r²SCAN relaxation of a bulk crystal, in VASP, 2 runs (1 atoms): 12 to 28 s each on 16 vCPUs (AMD EPYC).", "r²SCAN bands of a bulk crystal, in VASP (1 atoms): 173 s on 16 vCPUs (AMD EPYC).", "PBEsol relaxation of a bulk crystal, in VASP, 2 runs (1 atoms): 6 to 7 s each on 16 vCPUs (AMD EPYC).", "PBEsol bands of a bulk crystal, in VASP (1 atoms): 65 s on 16 vCPUs (AMD EPYC).", "RPBE relaxation of a bulk crystal, in VASP, 2 runs (1 atoms): 6 to 8 s each on 16 vCPUs (AMD EPYC).", "RPBE bands of a bulk crystal, in VASP (1 atoms): 56 s on 16 vCPUs (AMD EPYC).", "PBEsol relaxation of a film, in VASP, 2 runs (6 atoms): 26 to 115 s each on 16 vCPUs (Intel Xeon).", "r²SCAN relaxation of a film, in VASP (6 atoms): 132 s on 16 vCPUs (AMD EPYC).", "r²SCAN single point of a film, in VASP, 2 runs (6 atoms): 87 to 156 s each on 16 vCPUs (AMD EPYC, Intel Xeon).", "r²SCAN bands of a film, in VASP (6 atoms): 868 s on 16 vCPUs (Intel Xeon).", "r²SCAN single point of a bulk crystal, in VASP (1 atoms): 208 s on 16 vCPUs (Intel Xeon).", "PBEsol bands of a film, in VASP (6 atoms): 348 s on 16 vCPUs (Intel Xeon).", "PBEsol single point of a bulk crystal, in VASP (1 atoms): 45 s on 16 vCPUs (AMD EPYC).", "RPBE bands of a film, in VASP (6 atoms): 465 s on 16 vCPUs (AMD EPYC).", "RPBE single point of a bulk crystal, in VASP (1 atoms): 91 s on 16 vCPUs (AMD EPYC)."]}